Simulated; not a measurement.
{"formula": "Te6O11Br2", "space_group": "Cmcm", "property": "relaxed structure and formation energy", "method": {"name": "r²SCAN+rVV10", "program": "our DFT code", "known_error": "On crystals of molecules or chains in our tests, it missed measured formation enthalpies by 0.07 eV per atom and volumes by 3% on average. Its competing phases and elements may have used any of our builds. Put on one zero, their energies agreed within 0.13 meV per atom in nine of ten, but about one magnetic run in fifty ended in another state."}, "notes": ["A learned potential took the relaxation's first steps, and DFT finished it. No distortion of lower symmetry was looked for, except any that an order of spins or orbitals brings, so the crystal may be unstable against one.", "The values with spin–orbit coupling rest on a further run, with no atom moved. All the others leave it out. In our tests on six compounds, our DFT code and VASP differed by 0.01 eV per atom on average in the coupling's effect on the formation energy.", "The hull is built from a list of measured and predicted phases of these elements, in the same method. Most of those were relaxed by a learned potential and then loosely by DFT, which in a few left the potential's cell as it was.", "A label such as Te1 counts that element's sites, in the structure's order.", "Our list of phases has no other structure of this formula, so none was compared.", "The gap in r²SCAN+rVV10 is typically 20 to 30% too narrow, by our tests.", "With spin–orbit coupling a gap in r²SCAN+rVV10 is usually too narrow, so it needn't be nearer the real one than the gap without."], "caution": "Some of these results are doubtful; see the notes after them.", "values": {"formation_energy_eV_per_atom": -1.043, "energy_above_hull_meV_per_atom": 0, "cohesive_energy_eV_per_atom": 3.64, "band_gap_eV": 3.08, "gap_is_direct": true, "least_direct_gap_eV": 3.08, "density_g_per_cm3": 5.8, "volume_Å3_per_atom": 16.6, "magnetic_order": "none", "formation_energy_with_spin_orbit_eV_per_atom": -1.024, "band_gap_with_spin_orbit_eV": 2.95, "least_direct_gap_with_spin_orbit_eV": 2.95, "dimensions_of_bonding": 1, "is_polar": false, "nearest_neighbours_Å": {"Te–O": 1.9, "Te–Br": 3.11}, "neighbours": {"Te1": "3 O (2 at 1.90 and 1 at 1.96 Å) and 2 Br at 3.11 Å [TeO₃ trigonal pyramid]", "Te2": "4 O at 1.91 to 2.18 Å", "Br": "2 Te at 3.11 Å (67° apart)", "O1 and O3": "2 Te at 1.90 to 2.05 Å (121 to 136° apart)", "O2": "2 Te at 1.92 Å (146° apart)", "O4": "2 Te at 1.91 and 2.18 Å (104° apart)"}, "lowest_mixture_of_other_formulas": [{"formula": "TeO2", "space_group": "P4_32_12", "share_of_atoms": 0.868, "formation_energy_eV_per_atom": -1.121, "structure_is_from": "the Materials Project"}, {"formula": "TeBr4", "space_group": "C2/c", "share_of_atoms": 0.132, "formation_energy_eV_per_atom": -0.4, "structure_is_from": "the Materials Project"}], "energy_above_that_mixture_meV_per_atom": -17}, "measured": ["Measured at an unlisted temperature: a = 11.816 Å, b = 6.880 Å and c = 15.823 Å (Bulletin de la Societe Chimique de France, page 251, 1977; COD 1530155). The relaxed volume is 1.9% smaller. In the measured cell, the relaxed fractional coordinates put every atom within 0.04 Å of its measured place.", "Measured: volume 16.93 Å³/atom (diffraction)."], "structure": {"cell": {"a": 11.804, "b": 6.886, "c": 15.523}, "sites": [["Te", "8f", 0, 0.0733, 0.1399], ["Te", "16h", 0.1561, 0.37, 0.5861], ["Br", "8g", 0.1707, 0.3125, 0.25], ["O", "4c", 0, 0.9334, 0.25], ["O", "8f", 0, 0.4225, 0.6135], ["O", "16h", 0.1194, 0.0802, 0.5941], ["O", "16h", 0.1501, 0.3353, 0.0358]], "relaxed_in": "r²SCAN+rVV10", "before_relaxation": {"source": "a measured one from the Crystallography Open Database", "space_group": "Cmcm", "cell": {"a": 11.816, "b": 6.88, "c": 15.823}, "sites": [["Te", "8f", 0, 0.0716, 0.1402], ["Te", "16h", 0.155, 0.3693, 0.5857], ["Br", "8g", 0.171, 0.3101, 0.25], ["O", "4c", 0, 0.938, 0.25], ["O", "8f", 0, 0.423, 0.6136], ["O", "16h", 0.1196, 0.08, 0.5956], ["O", "16h", 0.1498, 0.336, 0.0346]]}}, "notes_on_the_results": {"notes": ["Through its 2 Br and 3 O, Te1 shares a face with 1 Te, and corners with 2 Te (Te–O–Te 136°). Through its 4 O, Te2 shares an edge with 1 Te, and corners with 2 Te (Te–O–Te 136 to 146°).", "The strongest bonds, judged by their lengths, form chains, and the shortest contact between those is Te–O at 2.80 Å.", "The formation energy is relative to trigonal Te, solid Br₂ and O₂ molecules.", "The relaxed crystal is itself among the listed phases, one from the Materials Project, and the Materials Project or the COD lists a sample in its space group.", "No moments survive from a start with parallel spins.", "The band gap is direct, at Γ.", "Its band edges weren't searched for again with spin–orbit coupling, so its gap with that may be too wide."]}, "run_times": {"relaxation_and_ground_state": ["The learned potential PET-MAD, first guess at the structure, which DFT may not use (38 atoms): 21 s on 4 vCPUs (AMD EPYC).", "Our DFT code, r²SCAN+rVV10 single point (38 atoms, 16 k-points, spin-polarised): 29 s on 16 vCPUs (Intel Xeon).", "Our DFT code, r²SCAN+rVV10 single point (38 atoms, 12 k-points): 16 s on 4 vCPUs (AMD EPYC).", "Our DFT code, r²SCAN+rVV10 relaxation, 2 runs (38 atoms): 24 s (64 k-points, 2 steps) and 35 s (16 k-points, 12 steps) on 16 vCPUs (AMD EPYC).", "Our DFT code, r²SCAN+rVV10 single point with band energies, 2 runs (38 atoms, 16 k-points): 10 s (bands at 5 k-points) and 24 s (bands at 46 k-points) on 16 vCPUs (AMD EPYC).", "Our DFT code, r²SCAN+rVV10+SOC single point with band energies (38 atoms, 12 k-points, bands at 9 k-points): 34 s on 16 vCPUs (AMD EPYC).", "Together these used 44 vCPU-minutes."]}}